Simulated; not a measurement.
{"formula": "Li3VO4·6H2O", "space_group": "R3", "property": "large polarons", "method": {"name": "r²SCAN, by Fröhlich's model and Feynman's solution of it, from the band masses, the Born charges and the vibrations at Γ", "program": "dft", "known_error": "In our tests on six simple semiconductors and halides, the electrons' coupling lay within 20% of the value that follows from measurements in five (listed by Devreese, arXiv:cond-mat/0004497) and was half of it in CuCl (whose measured phonon we took from memory), and holes, edges of d or f bands and compounds of Pb, Bi or Po weren't tested."}, "notes": ["Masses are in electron masses, at the polar phonons' energy from each band edge, and α is the Fröhlich coupling. The model leaves out short-range forces, which can trap a carrier whatever its α.", "Here k is in the reciprocal vectors of the cell that is given.", "The remaining notes are on the crystal's structure and ground state.", "In a chromate or an alkali metal's vanadate, the gap in r²SCAN can be too wide, as four were by 15 to 23% in our tests."], "caution": "Some of these results are doubtful; see the notes after them.", "structure": {"cell": {"a": 9.581, "c": 8.663}, "sites": [["Li", "9b", 0.0385, 0.8146, 0], ["V", "3a", 0, 0, 0.564], ["O", "3a", 0, 0, 0.3662], ["O", "9b", 0.0102, 0.7609, 0.2242], ["O", "9b", 0.1646, 0.4624, 0.6022], ["O", "9b", 0.1822, 0.0344, 0.6323], ["H", "9b", 0.0017, 0.8491, 0.2767], ["H", "9b", 0.0854, 0.3462, 0.618], ["H", "9b", 0.1191, 0.781, 0.2553], ["H", "9b", 0.1726, 0.4724, 0.4873]], "relaxed_in": "r²SCAN", "starting_structure": "a calculated one from the Materials Project"}, "values": {"electron_frohlich_coupling": 11.2, "electron_polaron_binding_meV": null, "electron_polaron_mass_m_e": null, "hole_frohlich_coupling": null, "hole_polaron_binding_meV": null, "hole_polaron_mass_m_e": null, "mean_longitudinal_polar_phonon_meV": 81}, "ground_state": {"method": "r²SCAN", "program": "dft", "energy_above_hull_meV_per_atom": 5, "magnetic_order": "none"}, "notes_on_the_results": {"notes": ["ε∞ is 2.46 and ε₀ is 5.89, and 1/ε∞ − 1/ε₀, as a mean over directions, is 0.237. The longitudinal polar modes that screen most lie between 21 and 400 meV. One mean stands for them only roughly.", "Electrons, at the zone-boundary point k = (0, 1, 0.5): the conductivity mass is 11, and α uses ⟨√m⟩² = 11, over 2 bands. Summed over the polar modes, α is 11.19, and with a mean phonon of 81 meV the length √(ħ/2mω) is 2.1 Å. The polaron is bound by 1310 meV, and its mass is 2200. The bands' mixing, which is left out, would make the polaron heavier. The polaron's binding and mass count as no value, since so strongly coupled a carrier may well trap itself and hop, which a large polaron's model doesn't describe.", "Holes, at the zone-boundary point k = (0.5, 0, 0.5): the conductivity mass is 15, and α uses ⟨√m⟩² = 21. Summed over the polar modes, α is 15.66, and with a mean phonon of 81 meV the length √(ħ/2mω) is 1.5 Å. The polaron is bound by 2340 meV, and its mass is 46000. With the band's anisotropy, the coupling is taken to add to the polaron's mass as α = 20.43 would in a round band. By direction and band, the masses run from about 7.7 to 160 or more, so one mass stands for them only roughly. The polaron's binding and mass are unsure, since so strongly coupled a carrier may well trap itself and hop, which a large polaron's model doesn't describe. None of these numbers for the holes counts as a value, since in r²SCAN another valley at a point near k = (0.06, 0.03, 0.77), or a flat stretch of the band, lies within 0.05 eV of their edge, and the model leaves that out."]}, "run_times": {"this_property": ["r²SCAN DFPT Γ-point phonons, permittivity and Born charges with their ground state (26 atoms, 54 k-points, further k-points of its own for the field's response): 21 s on 16 vCPUs (AMD EPYC).", "r²SCAN single point with band energies, 3 runs (26 atoms, 54 k-points): from 7 s (bands at 30 k-points) to 22 s (bands at 77 k-points) on 16 vCPUs, summing to 37 s.", "r²SCAN single point with band energies (26 atoms, 54 k-points, bands at 22 k-points): 20 s on 4 vCPUs (Intel Xeon).", "Together these used 17 vCPU-minutes."]}}